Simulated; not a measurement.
{"formula": "PdGe2", "space_group": "Cmce", "property": "electric field gradients and quadrupole couplings", "method": {"name": "r²SCAN", "program": "our DFT code", "known_error": "In our tests on 74 crystals, 83 quadrupole couplings of various elements lay typically 10% from the measured ones, and within 25% four times in five, though small ones can be far off."}, "notes": ["The gradients are for atoms at rest. Vzz is the tensor's principal value of largest size. A coupling is the size of eQVzz/h, for the isotope's tabulated quadrupole moment Q (Stone, IAEA, INDC(NDS)-0833, 2021). A site's number counts its element's sites in the structure's order.", "The gradient at Pd is what is left of large parts that cancel. In our repeats of gradients over 0.3 × 10²¹ V/m² that passed our other checks, our DFT code's and VASP's sizes differed by over a quarter at 3 of 36 sites of Pd and 12 of 55 of Pt."], "caution": "Some of these results are doubtful; see the notes after them.", "structure": {"cell": {"a": 11.619, "b": 5.998, "c": 5.989}, "sites": [["Pd", "8d", 0.1173, 0, 0], ["Ge", "8e", 0.25, 0.2442, 0.25], ["Ge", "8f", 0, 0.1493, 0.3495]], "relaxed_in": "r²SCAN", "starting_structure": "a calculated one from the Alexandria database"}, "values": {"sites": {"Pd": {"Vzz_1e21_V_per_m2": -3.1, "asymmetry": 0.19, "isotope": "105Pd", "quadrupole_coupling_size_MHz": 49.4, "highest_NQR_line_MHz": 14.7}, "Ge1": {"Vzz_1e21_V_per_m2": -0.72, "asymmetry": 0.74, "Vzz_axis": "at 38° to its shortest bond (to Pd)", "isotope": "73Ge", "quadrupole_coupling_size_MHz": 3.4, "highest_NQR_line_MHz": 0.541}, "Ge2": {"Vzz_1e21_V_per_m2": 7.35, "asymmetry": 0.33, "Vzz_axis": "along a", "isotope": "73Ge", "quadrupole_coupling_size_MHz": 34.8, "highest_NQR_line_MHz": 5.76}}}, "ground_state": {"method": "r²SCAN", "program": "our DFT code", "energy_above_hull_meV_per_atom": 137, "magnetic_order": "none"}, "notes_on_the_results": {"notes": ["At Ge1, a coarser mesh of k-points changes the gradient by 9%.", "By Löwdin's projections, Ge1's p orbital along the axis of Vzz holds 0.85 electrons, and the two across it 0.84 each on average; Ge2's p orbital along the axis of Vzz holds 0.78 electrons, and the two across it 0.89 each on average. These counts move charge from anions to cations, so they compare only between sites with like neighbours, and to about 0.03 electron. In our tests an imbalance of under 0.2 electron followed the gradient poorly.", "At Pd, a coarser mesh of k-points may change the gradient by up to a quarter, or by 0.04 × 10²¹ V/m² where it is small.", "The remaining notes are on the crystal's structure and ground state.", "Another structure of this formula, one built by analogy with a form of PtGe₂, in space group Pnnm, lies 32 meV per atom below the crystal."]}, "run_times": {"this_property": ["Our DFT code, r²SCAN single point with electric field gradients, 2 runs (12 atoms): 9 s (432 k-points) and 18 s (896 k-points) on 16 vCPUs.", "Our DFT code, r²SCAN single point (12 atoms, 560 k-points): 16 s on 16 vCPUs (AMD EPYC).", "Together these used 11 vCPU-minutes."]}}